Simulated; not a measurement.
{"formula": "Ba2Pt", "space_group": "P-3m1", "property": "one free layer's structure and bands, and the energy to peel it off the crystal", "method": {"name": "r²SCAN+rVV10", "program": "dft", "known_error": "Layers with moments or a Hubbard U are all but untested against measurement, and in our tests of r²SCAN+rVV10 on others its exfoliation energies lay within the wide scatter of measurements for three crystals and 35% under the one measurement for a fourth, and of gapless layers only graphene has been compared, whose work function it put 0.3 eV too low."}, "notes": ["The layer's values leave out spin–orbit coupling.", "r²SCAN can give a metal moments that the real one lacks, so the layer's may be false, and so may the bands that it has with them.", "The layer was relaxed with about 14 Å of vacuum between its images, keeping its symmetry, and wasn't tested for distortions or unstable vibrations. Its cell is converged to about 0.3% by its stress, with any steps made between relaxations in fixed cells.", "The space group and the ground state are the bulk crystal's, as are the sizes of the errors in the later notes, though their warnings about the method hold for the layer too."], "caution": "Some of these results are doubtful; see the notes after them.", "structure": {"free_layer": {"layer_group_in_its_standard_setting": "p-3m1", "cell": {"a": 4.558, "b": 4.558, "gamma": 120.0}, "columns": ["element", "x", "y", "height_Å"], "atoms": [["Ba", 0.3333, 0.6667, -1.638], ["Ba", 0.6667, 0.3333, 1.638], ["Pt", 0.0, 0.0, 0.0]], "relaxed_in": "r²SCAN+rVV10"}, "bulk_crystal": {"cell": {"a": 4.537, "c": 7.51}, "sites": [["Ba", "2d", "1/3", "2/3", 0.2238], ["Pt", "1a", 0, 0, 0]], "relaxed_in": "r²SCAN+rVV10", "starting_structure": "a calculated one from the Alexandria database"}}, "values": {"exfoliation_energy_meV_per_Å2": 32.5, "exfoliation_energy_meV_per_atom": 193, "layer_band_gap_eV": 0.0, "layer_states_at_fermi_level_per_eV_per_atom": 0.88, "layer_work_function_eV": 2.56, "layer_magnetic_order": "ferromagnetic", "layer_net_moment_μB_per_formula_unit": 0.21, "layer_thickness_between_outermost_nuclei_Å": 3.28, "layer_strain_when_freed_percent": 0.5, "layer_spacing_in_the_crystal_Å": 7.51, "shortest_contact_between_layers_Å": 4.91}, "ground_state": {"method": "r²SCAN+rVV10", "program": "dft", "energy_above_hull_meV_per_atom": 0, "magnetic_order": "none"}, "notes_on_the_results": {"notes": ["Those differ slightly, which adds to the error of any difference between the runs, and can by itself fail a check.", "Unlike the crystal, the free layer has moments, from a start with parallel spins, which alone was tried.", "The shortest contact between the crystal's layers is Ba–Ba, which may be partly a chemical bond, unlike those in the van der Waals crystals of our tests."]}, "run_times": {"this_property": ["r²SCAN+rVV10 single point, 4 runs (3 atoms, 1,296 k-points): 15 to 40 s each on 4 vCPUs (AMD EPYC), summing to 1.9 min.", "r²SCAN+rVV10 single point (3 atoms, 1,296 k-points): 16 s on 16 vCPUs (AMD EPYC).", "r²SCAN+rVV10 single point, 4 runs (3 atoms, 144 k-points, cell with vacuum): from 15 s to 55 s (spin-polarised) on 4 vCPUs (AMD EPYC), summing to 2.8 min.", "r²SCAN+rVV10 relaxation in a fixed cell, 3 runs (3 atoms, 144 k-points, spin-polarised, cell with vacuum, 4 steps): 34 to 40 s each on 16 vCPUs (AMD EPYC), summing to 1.9 min.", "r²SCAN+rVV10 single point with band energies (3 atoms, 144 k-points, bands at 111 k-points, spin-polarised, cell with vacuum): 19 s on 16 vCPUs (AMD EPYC).", "Together these used 58 vCPU-minutes."]}}